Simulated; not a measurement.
{"formula": "AgPS3", "space_group": "C2/m", "property": "band gap", "method": {"name": "HSE06, without phonons or spin–orbit coupling, but for the values that name the coupling", "program": "dft", "known_error": "In our tests on 80 compounds of Cu or Ag, HSE06 missed the measured gap by 0.35 eV on average, and was usually too narrow."}, "notes": ["HSE06's band edges were sought on its k-mesh, at points where the ground state's bands lie at or near their edges, and where its own levels pointed to a narrower gap. So a place that symmetry doesn't fix is usually taken from those bands, and is only rough.", "Coordinates of k are in the reciprocal axes of the conventional cell."], "caution": "The crystal's structure or ground state is in some doubt; see the notes after the results.", "values": {"band_gap_eV": 2.34, "gap_type": "indirect", "valence_top_at": "near k = (0.44, 0.22, −0.24)", "conduction_bottom_at": "zone-boundary point k = (0, 0, 0.5)", "least_direct_gap_eV": 2.67, "least_direct_gap_at": "near k = (0.2, 0, 0.11)", "band_gap_with_spin_orbit_eV": 2.33}, "structure": {"cell": {"a": 11.596, "b": 7.023, "c": 7.058, "beta": 129.25}, "sites": [["Ag", "4g", 0, 0.2298, 0], ["P", "4i", 0.1524, 0, 0.5886], ["S", "4h", 0, 0.2215, 0.5], ["S", "4i", 0.2, 0, 0.3599], ["S", "4i", 0.3228, 0, 0.9469]], "relaxed_in": "r²SCAN", "starting_structure": "a measured one from the Crystallography Open Database"}, "ground_state": {"method": "r²SCAN", "program": "dft", "energy_above_hull_meV_per_atom": 6, "band_gap_eV": 1.56, "magnetic_order": "none"}, "notes_on_the_results": {"notes": ["The gap with spin–orbit coupling is HSE06's, less the 0.01 eV that the coupling takes from the gap in r²SCAN on this structure.", "The remaining notes are on the crystal's structure and ground state.", "Its volume ends 5% larger than in the measured structure from which it began, which is beyond the usual error."]}, "run_times": {"this_property": ["HSE06 single point with band energies (10 atoms, 48 k-points, bands at 4 k-points): 78 s on 16 vCPUs (AMD EPYC).", "r²SCAN+SOC single point with band energies (10 atoms, 48 k-points, with a search for the band edges): 3.9 min on 16 vCPUs (AMD EPYC).", "Together these used 84 vCPU-minutes.", "Of these, the runs added for a study of the band edges with spin–orbit coupling used 63 vCPU-minutes."]}}